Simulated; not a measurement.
{"formula": "Al2Se2S", "space_group": "C2/m", "property": "lattice thermal conductivity", "of": {"temperature_K": 300}, "method": {"name": "the phonons' Boltzmann equation with three-phonon, four-phonon and isotope scattering, and wave-like tunnelling between branches, on forces from r²SCAN+rVV10", "program": "The DFT code, phono3py 4.13 and FourPhonon 1.3, with our own scripts for the force constants", "known_error": "In our test of r²SCAN+rVV10 near 300 K on 14 crystals of layers or chains, and none of molecules, it was typically a factor of 1.4 from the measured value, and mostly too high."}, "notes": ["The crystal is taken as perfectly ordered, and any mixing of its elements on one kind of site, as in a solid solution, would usually lower the conductivity, and greatly if their masses differ widely.", "The conductivity is a mean over directions, for the perfect lattice as it is at 0 K, whether or not that survives to this temperature.", "The force constants were fitted to the forces in 142 randomly displaced supercells, with Born charges found by perturbation theory with r²SCAN.", "Across weak bonds the value is the least sure: in three layered crystals, other random supercells moved it by 11 to 24%, and the ratio of the best direction to the worst by up to 37%.", "The strongest bonds set the cubic forces' share, which says little of a loosely held atom.", "The carriers' medians are weighted by the heat that each mode carries, and that of the free path needn't be the product of the other two. These medians follow whichever modes still carry the heat, so more scattering can raise them.", "The carriers' speed along a direction is only its part that way, and the figures that name no direction are of the mean.", "Branches are counted from the lowest at each wavevector.", "The phonons' mesh has 918 wavevectors, and a listed mode's share of the heat is that of all its equivalent wavevectors together. The modes nearest Γ also stand for the longer waves that the mesh misses, so their shares, and those of the lowest frequencies, depend on the mesh.", "Tunnelling between branches is in the conductivity, and is left out of the shares of the heat and of the medians.", "An element's sites are numbered in the order in which the structure lists them.", "Wavevectors q are in the reciprocal axes of the conventional cell.", "The remaining notes are on the crystal's structure and ground state.", "The gap in r²SCAN+rVV10 is typically 20 to 30% too narrow, by our tests."], "caution": "Some of these results are doubtful; see the notes after them.", "values": {"conductivity_W_per_m_K": 5.2, "conductivity_by_axis_W_per_m_K": {"a": 1.1, "b": 7.9, "c": 6.7}, "isotopically_pure_conductivity_W_per_m_K": 5.3, "conductivity_in_100_nm_grains_W_per_m_K": 3.3, "conductivity_by_axis_within_one_100_nm_grain_W_per_m_K": {"a": 0.59, "b": 5.6, "c": 3.6}, "frequency_below_which_heat_is_carried_in_100_nm_grains_cm-1": {"50%": 65, "90%": 135}, "percent_of_heat_by_the_lowest_three_branches_in_100_nm_grains": 58, "lattice_thermal_diffusivity_mm2_per_s": 3.2, "isochoric_heat_capacity_MJ_per_m3_K": 1.63, "heat_carriers": {"median_free_path_nm": 52, "median_speed_km_per_s": 2.7, "median_lifetime_ps": 17, "percent_of_heat_capacity_that_carries_half_the_heat": 0.97}, "heat_carriers_along_the_best_direction": {"median_speed_km_per_s": 2.3, "median_lifetime_ps": 9.2, "percent_of_heat_capacity_that_carries_half_the_heat": 1.4}, "heat_carriers_along_the_worst_direction": {"median_speed_km_per_s": 1.8, "median_lifetime_ps": 56, "percent_of_heat_capacity_that_carries_half_the_heat": 0.06}, "frequency_below_which_heat_is_carried_cm-1": {"50%": 43, "90%": 115}, "percent_of_heat_by_frequency_cm-1": {"0 to 20": 13, "20 to 40": 28, "40 to 60": 20, "60 to 80": 15, "80 to 100": 8, "100 to 120": 7, "120 to 140": 3, "140 to 160": 2, "over 160": 4}, "percent_of_heat_by_branch": {"1": 18, "2": 27, "3": 27, "4": 7, "5": 5, "6": 2, "7 to 30": 15}, "modes_that_carry_the_most_heat": [{"branch": 3, "at": "q = (0, 0, 1/9)", "equivalent_wavevectors": 2, "frequency_cm-1": 33, "speed_km_per_s": 5.5, "lifetime_ps": 76, "percent_of_heat": 3.6}, {"branch": 3, "at": "q = (1/3, 0, 1/9)", "equivalent_wavevectors": 2, "frequency_cm-1": 33, "speed_km_per_s": 5.3, "lifetime_ps": 68, "percent_of_heat": 2.5}, {"branch": 3, "at": "q = (1/3, 0, −1/9)", "equivalent_wavevectors": 2, "frequency_cm-1": 34, "speed_km_per_s": 5.3, "lifetime_ps": 62, "percent_of_heat": 2.3}, {"branch": 3, "at": "q = (1/3, 1/17, 0)", "equivalent_wavevectors": 4, "frequency_cm-1": 34, "speed_km_per_s": 5.2, "lifetime_ps": 26, "percent_of_heat": 1.8}, {"branch": 2, "at": "q = (0, 1/17, 0)", "equivalent_wavevectors": 2, "frequency_cm-1": 14, "speed_km_per_s": 2.8, "lifetime_ps": 140, "percent_of_heat": 1.5}, {"branch": 3, "at": "q = (0, 1/17, 1/9)", "equivalent_wavevectors": 4, "frequency_cm-1": 40, "speed_km_per_s": 4.8, "lifetime_ps": 24, "percent_of_heat": 1.4}, {"branch": 2, "at": "q = (0, 0, 1/9)", "equivalent_wavevectors": 2, "frequency_cm-1": 16, "speed_km_per_s": 2.7, "lifetime_ps": 120, "percent_of_heat": 1.4}, {"branch": 3, "at": "q = (0, 1/17, 0)", "equivalent_wavevectors": 2, "frequency_cm-1": 31, "speed_km_per_s": 5.7, "lifetime_ps": 28, "percent_of_heat": 1.2}], "heat_capacity_weighted_anharmonic_linewidth_percent_of_frequency": 3.0, "cubic_forces_at_classical_thermal_displacements_percent_of_harmonic": 17, "four_phonon_percent_of_heat_carrying_phonons_scattering": 7, "tunnelling_percent_of_conductivity": 4}, "structure": {"cell": {"a": 19.675, "b": 3.666, "c": 6.293, "beta": 89.26}, "sites": [["Al", "4i", 0.1229, 0, 0.4085], ["Al", "4i", 0.333, 0, 0.0154], ["Se", "4i", 0.1133, 0, 0.7786], ["Se", "4i", 0.4343, 0, 0.7489], ["S", "4i", 0.2192, 0, 0.1977]], "relaxed_in": "r²SCAN+rVV10", "starting_structure": "a calculated one from the Alexandria database"}, "ground_state": {"method": "r²SCAN+rVV10", "program": "dft", "energy_above_hull_meV_per_atom": 58, "magnetic_order": "none"}, "notes_on_the_results": {"notes": ["The conductivity would be 7% higher without four-phonon scattering, and 3% lower in the relaxation-time approximation.", "Our own correction for the longest sound waves, which phono3py's mesh samples poorly, gives 11% of the conductivity.", "The grains' walls are taken to scatter every phonon. The conductivity in grains includes 0.19 W/(m K) of tunnelling, which was calculated again with the walls' scattering added to the modes' widths. The values by axis within one grain include tunnelling.", "Tunnelling isn't calculated again for the mean values without four-phonon scattering and with one isotope of each element, but is held at 0.19 W/(m K).", "By the fitted force constants, the lowest optical mode at Γ is 41 cm⁻¹, moving the atoms mostly along c, with 75% of its kinetic energy on Se (47% on Se2 and 28% on Se1) and 20% on Al (14% on Al1); and the lowest mode of the waves that double the cell, at the zone-boundary point q = (1, 0, 0), is 11 cm⁻¹, moving the atoms mostly along c, with 63% of its kinetic energy on Se (33% on Se1 and 30% on Se2), 23% on Al (12% on Al2 and 11% on Al1) and 14% on S. Under 40 cm⁻¹ the fit can be off by tens of cm⁻¹, and can hide a weak instability. A mode can be low because its atoms are heavy, so these shares needn't show which atom is held most loosely.", "In its harmonic spectrum, by frozen waves, a mode at Γ or on the zone's boundary is too soft, beside the calculation's noise, to be sure of its frequency or that it's real."]}, "run_times": {"this_property": ["Drawing of randomly displaced supercells: 1 s on 4 vCPUs (Intel Xeon).", "r²SCAN+rVV10 single point, 146 runs: from 4 s (30 atoms, 10 k-points) to 41 s (50 atoms, 10 k-points) on 16 vCPUs, summing to 26 min.", "r²SCAN DFPT permittivity and Born charges with their ground state (10 atoms, 60 k-points, further k-points of its own for the field's response): 14 s on 16 vCPUs (AMD EPYC).", "phono3py and FourPhonon, phonon Boltzmann transport with three-phonon scattering and randomly sampled four-phonon processes, after a fit of force constants to given forces (10 atoms, 918 three-phonon q-points): 5.0 min on 16 vCPUs (AMD EPYC).", "Together these used 8.4 vCPU-hours."]}}